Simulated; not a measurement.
{"formula": "Cu4Ge3SiO12", "space_group": "Pmm2", "property": "effective masses", "method": {"name": "r²SCAN+rVV10 without spin–orbit coupling or phonons, as the bare bands' conductivity masses, averaged over each edge's carriers at 300 K", "program": "The DFT code and BoltzTraP2 26.3.1"}, "notes": ["The layers lie in the ab plane.", "By the lengths of its bonds it only just counts as layered, so the mass within its layers needn't be that of separate sheets.", "A carrier's mass is the harmonic mean over directions.", "The distance to the next band is the least at one k-point, among the states within 0.1 eV of the edge.", "The moments are held in their order, which a real crystal may have lost at 300 K. Another order, even of nearly the same energy, can halve or double a heavy mass.", "Values are capped at 50 mₑ. A heavier mass is only rough, and the interpolation's noise can make it far too light.", "The calculated cell is nearly 4 copies of a smaller one. That folds the bands, so the next band can be the same one, brought from another wavevector.", "The remaining notes are on the crystal's structure and ground state.", "Without a U, the gap in r²SCAN+rVV10 of a compound with moments on an open d shell can be several times too narrow.", "r²SCAN+rVV10 can choose the wrong magnetic order, or give one to a crystal that really has none."], "caution": "Some of these results are doubtful; see the notes after them.", "values": {"electron_mass_mₑ": 4.1, "electron_masses_by_direction_mₑ": {"along a": 1.5, "along c": 19, "along b": "over 50"}, "electron_mass_within_layers_mₑ": 3.0, "electron_density_of_states_mass_mₑ": 8.4, "effective_density_of_conduction_states_at_300_K_per_cm3": 6.1e+20, "distance_to_the_next_conduction_band_of_its_spin_eV": 0.0, "hole_mass_mₑ": 4.2, "hole_masses_by_direction_mₑ": {"along a": 2.0, "along c": 4.5, "along b": "over 50"}, "hole_mass_within_layers_mₑ": 4.0, "hole_density_of_states_mass_mₑ": 5.8, "effective_density_of_valence_states_at_300_K_per_cm3": 3.5e+20, "distance_to_the_next_valence_band_of_its_spin_eV": 0.0}, "structure": {"cell": {"a": 2.917, "b": 16.569, "c": 4.795}, "sites": [["Cu", "2g", 0, 0.1254, 0], ["Cu", "2g", 0, 0.3768, 0.0041], ["Ge", "1c", 0.5, 0, 0.4341], ["Ge", "2h", 0.5, 0.2514, 0.5687], ["Si", "1d", 0.5, 0.5, 0.4133], ["O", "1a", 0, 0, 0.6448], ["O", "1b", 0, 0.5, 0.5857], ["O", "2g", 0, 0.252, 0.3577], ["O", "2h", 0.5, 0.0858, 0.2228], ["O", "2h", 0.5, 0.165, 0.777], ["O", "2h", 0.5, 0.3365, 0.7823], ["O", "2h", 0.5, 0.4193, 0.2214]], "relaxed_in": "r²SCAN+rVV10", "starting_structure": "a calculated one from the Materials Project"}, "ground_state": {"method": "r²SCAN+rVV10", "program": "dft", "energy_above_hull_meV_per_atom": 64, "magnetic_order": "antiferromagnetic"}, "notes_on_the_results": {"notes": ["Electrons: 1.48 mₑ along a, 19.1 along c and 1000 along b, with a harmonic mean of 4.13. Within the layers the mass runs from 1.48 mₑ along a to 1000 along b, with a harmonic mean of 2.97, or 2.88 with the heavier counted as 50. Their density-of-states mass, with all bands and valleys, is 8.36 mₑ. At the edge's own wavevector, the next band of its spin lies 0.02 eV higher. Among the states within 0.1 eV of the edge, that vertical distance falls to zero.", "Holes: 2.02 mₑ along a, 4.49 along c and 340 along b, with a harmonic mean of 4.16. Within the layers the mass runs from 2.02 mₑ along a to 340 along b, with a harmonic mean of 4.01, or 3.88 with the heavier counted as 50. Their density-of-states mass, with all bands and valleys, is 5.79 mₑ. Two bands of one spin meet at the edge, to within 5 meV.", "The gap of these bands, 1.69 eV, is well under HSE06's, 4.11, but HSE06 can overstate the gaps of such compounds, so either may be the nearer."], "on_the_method": {"known_error": "We have no test on magnets or on bands as narrow as its electrons' and holes', whose masses depend strongly on the functional, and whose real carriers often hop as small polarons."}}, "run_times": {"this_property": ["r²SCAN+rVV10 single point with band energies, 8 runs (40 atoms, 100 k-points, spin-polarised): from 36 s (bands at 1 k-point) to 4.4 min (bands at 160 k-points) on 16 vCPUs (AMD EPYC), summing to 23 min.", "BoltzTraP2, band interpolation and Boltzmann transport (40 atoms, 26 bands, 238 irreducible k-points): 6 s on 4 vCPUs (Intel Xeon).", "Together these used 6.0 vCPU-hours."]}}